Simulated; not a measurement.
{"step": "CHCHCO* + O* → CCHCO* + OH*", "face": "Ni(111)", "about": "Part of a network of reactions for the thermal atomic layer deposition of Ni on itself. The slab was cut from the crystal at rev-vdW-DF2's lattice (a = 3.497 Å), and is 6.1 Å thick, with its lowest 50% of atoms held. It's a magnet in rev-vdW-DF2, with up to 0.7 μB on an atom, and the learned potentials that proposed its structures take no spin. In rev-vdW-DF2's tests of this slab with Cl, CO and an adatom, a finer k-mesh than the energies' moved an energy of adsorption by up to 0.01 eV (0.8%), a wider cell (where the site was the same) by 0.007 eV (0.4%), and more held layers by 0.01 eV (0.6%), where the percentages are of those energies' mean size. r²SCAN+rVV10 makes the clean slab a stronger magnet than rev-vdW-DF2 does (0.81 μB an atom against 0.65), and can stand apart on it: counted from CH₄ and H₂, it puts a C atom 0.48 eV higher, against at most 0.13 on the pure metals without spin.", "method": "Plane-wave PAW DFT in our DFT code. rev-vdW-DF2 made the structures and vibrations, from starts that learned potentials proposed, and r²SCAN+rVV10, optB88-vdW and RPBE are single points on those structures. optB88-vdW is close kin to rev-vdW-DF2, so their agreement shows little, and RPBE has no dispersion, so it binds large fragments too weakly. A star marks what is adsorbed. Each fragment is alone in its cell on a clean face, where a film that grows is crowded and rough. Energies are electronic, with no zero-point energy unless they say so. The slab is Ni64, with its lowest 32 atoms held, in a cell of 0.85 nm² by 22.5 Å, with a dipole correction. Its k-mesh is 2×2 shifted for structures and 3×3 shifted for energies, which are extrapolated from a Gaussian smearing of 0.2 eV. Each energy had a search for lower electronic states. rev-vdW-DF2's also tested for a magnet, and the other methods have spin only where it found one. Wavenumbers are with the slab held still, so by the reduced mass the stretch of a bond to one of its atoms is too low, by up to about half where that atom is much the lighter. Reactants and products are each at their lowest found, and apart, from runs that aren't among those timed here. Atoms count as bonded within 1.22 times the sum of their covalent radii plus 0.1 Å, and hollows of different stacking aren't told apart.", "search": "The learned potential PET-MAD began 18 scans and 40 guesses with the bonds half made, and refined the lowest, which it also tried at 24 other places. Another learned potential climbed from 32 copies of the lowest tops. DFT tried 3 of the lowest paths, and a lower one may exist. Moves between sites and conformers are taken to be faster than the step. One calculator jumped between all these structures, which is the likely cause of any warning on its trajectory's energy.", "known_errors": ["Against 15 barriers of small molecules on Ru, Rh, Ir and NiAl, derived from measurements (three are those of functionals that match molecular beams, one of them RPBE), the mean absolute error was 0.41 eV (46% of the mean size) in rev-vdW-DF2, 0.50 (55%) in r²SCAN+rVV10, 0.35 (39%) in optB88-vdW and 0.16 (18%) in RPBE. On average rev-vdW-DF2 put the 7 from the gas 0.56 eV (77%) too low, the 5 splittings on the surface 0.29 eV (31%) too low and the 3 recombinations 0.28 eV (22%) too high. In rev-vdW-DF2, 29 differences between them of over 0.2 eV (0.87 on average) were 58% off, and 86% had the right sign. So rev-vdW-DF2 missed our pass mark (0.2 eV and 25%, with differences under 50% off and 85% right in sign). RPBE met it. Trends between faces are barely tested. No measured case had a halogen, a precursor or a large ligand, or was on Mo or a silicide.", "A random 162 steps were searched again on PET-MAD alone, about three times as hard and from another seed. In rev-vdW-DF2 its top was over 0.1 eV lower (about 14% of a typical barrier) in 24, and that much higher in 11. Only 10 of the lower ones were converged saddles that lead to the products, and those were at most 0.5 eV lower.", "As a test of the program alone, VASP made r²SCAN+rVV10 single points on the same structures for 1099 steps of smaller fragments without spin. Its barriers differed from our DFT code's by a mean 0.004 eV (0.6% of their mean size), and by at most 0.03."], "outcome": "The top is a saddle that was converged on DFT's forces, with a negative curvature along its mode. DFT relaxations from its two sides gave the structures before and after it. Those could stop at 0.05 eV/Å, so either may be a shelf and no true minimum.", "top_above_the_reactants_eV": {"rev-vdW-DF2": 1.35, "r²SCAN+rVV10": 1.31, "optB88-vdW": 1.4, "RPBE": 1.39, "range": "0.09 eV, 7% of their mean size (0.09 eV without RPBE)"}, "reaction_energy_eV": {"rev-vdW-DF2": 0.28, "r²SCAN+rVV10": 0.16, "optB88-vdW": 0.3, "RPBE": 0.32, "range": "0.16 eV, 60% of their mean size (0.14 eV without RPBE)", "signs": "agree"}, "rates": {"about": "By transition-state theory, at kT/h over the highest in free energy of the top and the two sides, with no tunnelling, diffusion or count of equivalent paths. Where two fragments meet, a constant is per site, and is to be multiplied by both coverages. The adsorbate's atoms vibrate harmonically on a rigid slab, with imaginary modes and those under 50 cm⁻¹ raised to that, which understates the entropy of what is loosely bound.", "°C": [200, 300, 400], "forward": {"rev-vdW-DF2_zero_point_change_to_the_top_eV": -0.15, "rev-vdW-DF2_prefactor_over_the_top_at_300_°C_per_s": "9.4e+12", "log10_rate_constant_per_s": {"rev-vdW-DF2": [0.1, 2.4, 4.0], "r²SCAN+rVV10": [0.5, 2.7, 4.3], "optB88-vdW": [-0.5, 1.9, 3.6], "RPBE": [-0.3, 2.0, 3.7], "range": [1.0, 0.8, 0.7], "range_without_RPBE": [1.0, 0.8, 0.7]}}, "backward": {"rev-vdW-DF2_zero_point_change_to_the_top_eV": -0.14, "rev-vdW-DF2_prefactor_over_the_top_at_300_°C_per_s": "7.2e+12", "log10_rate_constant_per_s": {"rev-vdW-DF2": [3.0, 4.8, 6.0], "r²SCAN+rVV10": [2.1, 4.0, 5.3], "optB88-vdW": [2.6, 4.4, 5.7], "RPBE": [2.9, 4.7, 5.9], "range": [0.9, 0.8, 0.7], "range_without_RPBE": [0.9, 0.8, 0.7]}}}, "in_rev-vdW-DF2": {"apart": {"CHCHCO*": "C to 3 Ni (×2); C to 1 Ni; O to 1 Ni", "O*": "O to 3 Ni", "CCHCO*": "C to 3 Ni (×2); C to 1 Ni; O to 1 Ni", "OH*": "O to 3 Ni"}, "along_the_path": {"before": {"eV_against_the_top_on_the_structures_mesh": -1.11, "parting_C1–H2_Å": 1.1, "forming_H2–O7_Å": 2.24, "bonded": "C to 2 Ni; C to 1 Ni; C to 3 Ni; O to 1 Ni; O to 3 Ni"}, "top": {"eV_against_the_top_on_the_structures_mesh": 0.0, "parting_C1–H2_Å": 1.45, "forming_H2–O7_Å": 1.24, "bonded": "C to 3 Ni (×2); C to 1 Ni; O to 1 Ni; O to 3 Ni"}, "after": {"eV_against_the_top_on_the_structures_mesh": -0.93, "parting_C1–H2_Å": 4.18, "forming_H2–O7_Å": 0.97, "bonded": "C to 3 Ni (×2); C to 1 Ni; O to 1 Ni; O to 3 Ni"}}, "at_the_top": {"bonds_to_the_slab_Å": {"C1–Ni(s)": [1.85, 1.99, 2.04], "C3–Ni(s)": [2.1], "C5–Ni(s)": [1.92, 2.11, 2.22], "O6–Ni(s)": [2.01], "O7–Ni(s)": [1.86, 1.89, 2.15]}, "own_bonds_Å": {"C1–C3": 1.4, "C3–H4": 1.1, "C3–C5": 1.45, "C5–O6": 1.28, "H2–O7": 1.24}, "bader_charge_e": -1.5, "bader_charges_e": {"C1": -0.49, "H2": 0.42, "C3": -0.06, "H4": 0.08, "C5": 0.52, "O6": -1.02, "O7": -0.94}, "work_function_eV": {"clean": 5.33, "with_it": 5.26}, "d_band_centre_of_the_bonded_atoms_when_clean_eV": -1.46, "moment_of_the_cell_μB": {"clean": 41.45, "with_it": 39.86}, "largest_move_of_a_slab_atom_Å": 0.11, "wavenumbers_cm-1": "1639i 146 169 243 281 295 343 373 388 437 471 514 620 806 954 1010 1140 1295 1347 1358 3015", "structure_Å": "C1 0.00 0.00 1.35; H2 1.40 0.07 1.69; C3 -1.13 0.37 2.09; H4 -1.10 1.04 2.96; C5 -2.42 -0.03 1.56; O6 -3.54 0.39 2.01; O7 2.60 -0.02 1.35; Ni(s) -1.28 0.95 0.07; Ni(s) 0.00 -1.31 0.04; Ni(s) 1.18 0.96 0.06; Ni(s) -3.80 0.90 0.09; Ni(s) -2.47 -1.27 0.09; Ni(s) 2.51 -1.35 0.05; Ni(s) 3.67 0.91 0.10"}}, "run_times": ["a search for a fragment's poses with the learned potential PET-MAD (70 atoms): 743 s on 16 vCPUs (Intel Xeon).", "a search for a step's saddles with the learned potential PET-MAD (71 atoms): 2,012 s on 16 vCPUs (AMD EPYC).", "rev-vdW-DF2 search for a saddle and its ends in our DFT code, with the learned potential PET-MAD choosing the steps (71 atoms): 1,996 s on 16 vCPUs (Intel Xeon).", "rev-vdW-DF2 relaxation of a slab in our DFT code (64 atoms): 78 s on 16 vCPUs (AMD EPYC).", "rev-vdW-DF2 single point on a slab in our DFT code, with a search for lower electronic states, 3 runs (64 to 71 atoms): 145 to 325 s each on 16 vCPUs (AMD EPYC, Intel Xeon).", "r²SCAN+rVV10 single point on a slab in our DFT code, with a search for lower electronic states, 2 runs (64 to 71 atoms): 550 to 692 s each on 16 vCPUs (Intel Xeon).", "optB88-vdW single point on a slab in our DFT code, with a search for lower electronic states, 2 runs (64 to 71 atoms): 158 to 573 s each on 16 vCPUs (AMD EPYC, Intel Xeon).", "RPBE single point on a slab in our DFT code, with a search for lower electronic states, 2 runs (64 to 71 atoms): 316 to 607 s each on 16 vCPUs (Intel Xeon).", "searches for saddles and their ends with a learned potential, and not DFT (71 atoms): 16 s on one shared H100.", "rev-vdW-DF2 force constants of an adsorbate by finite differences in our DFT code, 2 runs (71 atoms): 570 to 605 s each on 16 vCPUs (AMD EPYC)."]}